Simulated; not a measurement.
{"formula": "C36H38", "space_group": "P-1", "property": "electric field gradients and quadrupole couplings", "method": {"name": "r²SCAN+rVV10", "program": "dft", "known_error": "In our tests on 74 crystals, 83 quadrupole couplings of various elements lay typically 10% from the measured ones, and within 25% four times in five, though small ones can be far off."}, "notes": ["The gradients are for atoms at rest. Vzz is the tensor's principal value of largest size. A coupling is the size of eQVzz/h, for the isotope's tabulated quadrupole moment Q (Stone, IAEA, INDC(NDS)-0833, 2021). A site's number counts its element's sites in the structure's order.", "Our tests had no ²H. Where water or a CH₃, NH₃ or NH₄ group turns, a measured coupling is an average, and can be far smaller.", "The remaining notes are on the crystal's structure and ground state.", "In a crystal of molecules, the gap in r²SCAN+rVV10 was typically 35 to 45% narrower than by G₀W₀ in our tests."], "caution": "Some of these results are doubtful; see the notes after them.", "structure": {"cell": {"a": 6.248, "b": 9.406, "c": 11.374, "alpha": 103.04, "beta": 93.41, "gamma": 106.09}, "sites": [["C", "2i", 0.0212, 0.4089, 0.2226], ["C", "2i", 0.041, 0.4683, 0.4434], ["C", "2i", 0.0545, 0.5307, 0.6713], ["C", "2i", 0.1786, 0.9962, 0.6403], ["C", "2i", 0.1981, 0.3439, 0.2256], ["C", "2i", 0.2045, 0.2258, 0.8087], ["C", "2i", 0.2178, 0.4036, 0.4452], ["C", "2i", 0.2336, 0.1706, 0.675], ["C", "2i", 0.2729, 0.2833, 0.1156], ["C", "2i", 0.2949, 0.3428, 0.3397], ["C", "2i", 0.3048, 0.0027, 0.8554], ["C", "2i", 0.3241, 0.2337, 0.0169], ["C", "2i", 0.3359, 0.9487, 0.7218], ["C", "2i", 0.3629, 0.1792, 0.8924], ["C", "2i", 0.3646, 0.8046, 0.2614], ["C", "2i", 0.3919, 0.749, 0.1273], ["C", "2i", 0.4196, 0.979, 0.2948], ["C", "2i", 0.4772, 0.2431, 0.6577], ["H", "2i", 0.0036, 0.9429, 0.6504], ["H", "2i", 0.0322, 0.1757, 0.8244], ["H", "2i", 0.0569, 0.5892, 0.8646], ["H", "2i", 0.1188, 0.2045, 0.6179], ["H", "2i", 0.1313, 0.9526, 0.8701], ["H", "2i", 0.1923, 0.483, 0.6792], ["H", "2i", 0.1981, 0.9557, 0.5444], ["H", "2i", 0.1918, 0.7521, 0.2751], ["H", "2i", 0.2408, 0.3504, 0.8352], ["H", "2i", 0.2999, 0.4006, 0.5306], ["H", "2i", 0.2951, 0.824, 0.6979], ["H", "2i", 0.2779, 0.7817, 0.0688], ["H", "2i", 0.3072, 0.0138, 0.2369], ["H", "2i", 0.3513, 0.6241, 0.1006], ["H", "2i", 0.3924, 0.0199, 0.3892], ["H", "2i", 0.4136, 0.9656, 0.9131], ["H", "2i", 0.4324, 0.2941, 0.3448], ["H", "2i", 0.5023, 0.2075, 0.5622], ["H", "2i", 0.4808, 0.632, 0.3181]], "relaxed_in": "r²SCAN+rVV10", "starting_structure": "a measured one from the Crystallography Open Database"}, "values": {"sites": {"C1": {"Vzz_1e21_V_per_m2": 2.77, "asymmetry": 0.22}, "C2": {"Vzz_1e21_V_per_m2": 2.63, "asymmetry": 0.37}, "C3": {"Vzz_1e21_V_per_m2": 2.77, "asymmetry": 0.17}, "C4": {"Vzz_1e21_V_per_m2": -0.36, "asymmetry": 0.32}, "C5": {"Vzz_1e21_V_per_m2": 2.13, "asymmetry": 0.84}, "C6": {"Vzz_1e21_V_per_m2": 0.73, "asymmetry": 0.65}, "C7": {"Vzz_1e21_V_per_m2": 2.88, "asymmetry": 0.1}, "C8": {"Vzz_1e21_V_per_m2": 0.23, "asymmetry": 0.9}, "C9": {"Vzz_1e21_V_per_m2": -1.95, "asymmetry": 0.12}, "C10": {"Vzz_1e21_V_per_m2": 2.74, "asymmetry": 0.21}, "C11": {"Vzz_1e21_V_per_m2": 0.85, "asymmetry": 0.66}, "C12": {"Vzz_1e21_V_per_m2": -2.67, "asymmetry": 0.1}, "C13": {"Vzz_1e21_V_per_m2": -0.41, "asymmetry": 0.29}, "C14": {"Vzz_1e21_V_per_m2": 1.14, "asymmetry": 0.03}, "C15": {"Vzz_1e21_V_per_m2": -0.46, "asymmetry": 0.4}, "C16": {"Vzz_1e21_V_per_m2": 0.72, "asymmetry": 0.65}, "C17": {"Vzz_1e21_V_per_m2": -0.23, "asymmetry": 0.69}, "C18": {"Vzz_1e21_V_per_m2": -0.3, "asymmetry": 0.49}, "H1": {"Vzz_1e21_V_per_m2": 2.74, "asymmetry": 0.01, "Vzz_axis": "towards a neighbouring C", "isotope": "2H", "quadrupole_coupling_size_MHz": 0.189, "highest_NQR_line_MHz": 0.142}, "H2": {"Vzz_1e21_V_per_m2": 2.76, "asymmetry": 0.02, "Vzz_axis": "towards a neighbouring C", "isotope": "2H", "quadrupole_coupling_size_MHz": 0.191, "highest_NQR_line_MHz": 0.144}, "H3": {"Vzz_1e21_V_per_m2": 2.87, "asymmetry": 0.07, "Vzz_axis": "towards a neighbouring C", "isotope": "2H", "quadrupole_coupling_size_MHz": 0.199, "highest_NQR_line_MHz": 0.152}, "H4": {"Vzz_1e21_V_per_m2": 2.69, "asymmetry": 0.01, "Vzz_axis": "towards a neighbouring C", "isotope": "2H", "quadrupole_coupling_size_MHz": 0.186, "highest_NQR_line_MHz": 0.14}, "H5": {"Vzz_1e21_V_per_m2": 2.7, "asymmetry": 0.02, "Vzz_axis": "towards a neighbouring C", "isotope": "2H", "quadrupole_coupling_size_MHz": 0.187, "highest_NQR_line_MHz": 0.141}, "H6": {"Vzz_1e21_V_per_m2": 2.91, "asymmetry": 0.07, "Vzz_axis": "towards a neighbouring C", "isotope": "2H", "quadrupole_coupling_size_MHz": 0.201, "highest_NQR_line_MHz": 0.154}, "H7": {"Vzz_1e21_V_per_m2": 2.73, "asymmetry": 0.01, "Vzz_axis": "towards a neighbouring C", "isotope": "2H", "quadrupole_coupling_size_MHz": 0.189, "highest_NQR_line_MHz": 0.142}, "H8": {"Vzz_1e21_V_per_m2": 2.75, "asymmetry": 0.0, "Vzz_axis": "towards a neighbouring C", "isotope": "2H", "quadrupole_coupling_size_MHz": 0.19, "highest_NQR_line_MHz": 0.143}, "H9": {"Vzz_1e21_V_per_m2": 2.71, "asymmetry": 0.02, "Vzz_axis": "towards a neighbouring C", "isotope": "2H", "quadrupole_coupling_size_MHz": 0.188, "highest_NQR_line_MHz": 0.142}, "H10": {"Vzz_1e21_V_per_m2": 2.92, "asymmetry": 0.07, "Vzz_axis": "towards a neighbouring C", "isotope": "2H", "quadrupole_coupling_size_MHz": 0.202, "highest_NQR_line_MHz": 0.155}, "H11": {"Vzz_1e21_V_per_m2": 2.72, "asymmetry": 0.01, "Vzz_axis": "towards a neighbouring C", "isotope": "2H", "quadrupole_coupling_size_MHz": 0.188, "highest_NQR_line_MHz": 0.141}, "H12": {"Vzz_1e21_V_per_m2": 2.7, "asymmetry": 0.01, "Vzz_axis": "towards a neighbouring C", "isotope": "2H", "quadrupole_coupling_size_MHz": 0.187, "highest_NQR_line_MHz": 0.141}, "H13": {"Vzz_1e21_V_per_m2": 2.69, "asymmetry": 0.01, "Vzz_axis": "towards a neighbouring C", "isotope": "2H", "quadrupole_coupling_size_MHz": 0.186, "highest_NQR_line_MHz": 0.14}, "H14": {"Vzz_1e21_V_per_m2": 2.69, "asymmetry": 0.01, "Vzz_axis": "towards a neighbouring C", "isotope": "2H", "quadrupole_coupling_size_MHz": 0.186, "highest_NQR_line_MHz": 0.14}, "H15": {"Vzz_1e21_V_per_m2": 2.74, "asymmetry": 0.01, "Vzz_axis": "towards a neighbouring C", "isotope": "2H", "quadrupole_coupling_size_MHz": 0.189, "highest_NQR_line_MHz": 0.143}, "H16": {"Vzz_1e21_V_per_m2": 2.74, "asymmetry": 0.02, "Vzz_axis": "towards a neighbouring C", "isotope": "2H", "quadrupole_coupling_size_MHz": 0.189, "highest_NQR_line_MHz": 0.143}, "H17": {"Vzz_1e21_V_per_m2": 2.88, "asymmetry": 0.06, "Vzz_axis": "towards a neighbouring C", "isotope": "2H", "quadrupole_coupling_size_MHz": 0.199, "highest_NQR_line_MHz": 0.152}, "H18": {"Vzz_1e21_V_per_m2": 2.73, "asymmetry": 0.01, "Vzz_axis": "towards a neighbouring C", "isotope": "2H", "quadrupole_coupling_size_MHz": 0.189, "highest_NQR_line_MHz": 0.142}, "H19": {"Vzz_1e21_V_per_m2": 2.71, "asymmetry": 0.02, "Vzz_axis": "towards a neighbouring C", "isotope": "2H", "quadrupole_coupling_size_MHz": 0.188, "highest_NQR_line_MHz": 0.141}}}, "ground_state": {"method": "r²SCAN+rVV10", "program": "dft", "energy_above_hull_meV_per_atom": 142, "magnetic_order": "none"}, "notes_on_the_results": {"notes": ["Where the asymmetry is near 1, Vzz's sign and axis say little.", "The remaining notes are on the crystal's structure and ground state.", "Its volume ends 5% smaller than in the measured structure from which it began. The calculation leaves out thermal and zero-point expansion."]}, "run_times": {"this_property": ["r²SCAN+rVV10 single point with electric field gradients (74 atoms, 72 k-points): 54 s on 16 vCPUs (Intel Xeon)."]}}